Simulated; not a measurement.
{"subject": "Diffusion of one Si adatom on Ni(100)", "series": ["Adatoms on Ni(100), in which the adatom changes", "Si adatoms on metals' fcc (100) faces, in which the substrate's metal changes"], "substrate": "The cell has Ni₈₀ and one adatom, in 10.05 × 10.05 Å at 90°, and is 23.0 Å high. It was cut from the fcc crystal (a = 3.554 Å in RPBE), with close-packed rows along x, and its lowest 32 atoms are held. In RPBE the slab's moments of over 0.3 μB are all parallel. The clean slab was relaxed in each semilocal method, also from one random shake, which found nothing lower by over 0.02 eV. No other reconstruction was tried, whatever the real face does.", "method": {"RPBE": "Plane-wave PAW in the DFT code, with a cutoff of 420 eV (the middle of a smooth one), 3 × 3 k-points centred on Γ, Gaussian smearing of 0.15 eV extrapolated to zero, and a dipole correction. Spin is collinear, with a free moment. Each site and saddle is converged to 0.03 eV/Å on DFT's own forces, and each saddle's DFT curvature along its path is negative or nearly zero, unless a doubt says otherwise. Forces had an SCF tolerance of 1e-6 eV an atom, which is looser than the default. Each energy had the default, and the program's search for lower electronic states. In a magnetic slab that search keeps the order of the slab's moments.", "r²SCAN+rVV10": "Converged in the same way at its own lattice constant (-2.5%), with a cutoff of 510 eV. Its points began at RPBE's, and it had no search of its own for other sites or paths.", "search": "The learned potential PET-OMat-S v1.0.0, corrected to this case's 24 RPBE points, proposed the structures. From 5 unlike places it found 1 site and traced 1 path between sites, and 2 exchanges with one surface atom, of which DFT followed the lowest if it came within about 0.6 eV of the hops. Every energy here is DFT's, but which sites a saddle joins, and the stability of each point in other directions, rest on that corrected potential.", "left_out": "The energies have no zero-point or thermal part, and no spin–orbit coupling. The cell is neutral, and the surface has no defects but those named."}, "known_errors": ["Against 87 measured barriers on flat faces, mostly of metals, r²SCAN+rVV10's median error is 26% (0.08 eV), more often too high than too low, which misses our mark of 20%. Between cases that share an adatom or a substrate and differ by over 0.1 eV, it has the right order in 169 of 186 pairs, with a mean error of 47% of the mean difference. The measurements have errors too, and those of different laboratories sometimes differ severalfold. On the 67 that all three have, the median errors are 25% in r²SCAN+rVV10, 26% in PBEsol and 19% in RPBE.", "Against 26 measured adsorption energies of metal atoms, nearly all on metals, r²SCAN+rVV10's median error is 26% (0.53 eV; always guessing the measured median gives 15%), and it binds too strongly in 21. That misses our mark of 10%.", "A harder search from other starts, begun on another potential, was made for 24 random cases of this sort. It changed none of 31 barriers by over 0.03 eV, and 2 more had a value in only one of the searches. Rearranged structures are only met by chance, and it met one over 0.1 eV below the usual search's lowest in 1 of those cases. In one its lowest site was 1.6 eV (20%) higher.", "In 15 random cases on flat metals, two more layers with a finer k-mesh and more vacuum changed barriers by a mean of 0.01 eV (2% of their mean size) and at most 0.03 eV, and adsorption energies by a mean of 0.04 eV (1% or less of their mean size) and at most 0.14 eV. In 1 case the larger cell gave no barrier. In one more the two cells' lowest sites were unlike structures, 2.8 eV apart.", "In 11 random cases on flat metals, a wider cell changed barriers by a mean of 0.01 eV (3% of their mean size) and at most 0.07 eV, and adsorption energies by a mean of 0.04 eV (1% of their mean size) and at most 0.11 eV. In one more the two cells' lowest sites were unlike structures, 1.1 eV apart."], "meanings": "An adsorption energy is from the clean slab and the free atom, and is negative where the atom binds. A barrier for hopping is the highest saddle on the lowest route that was found from the adatom's lowest site to a copy of it, less that site's energy. A structure counts as rearranged, and not as a site, if an atom of the slab has left its place, or if the adatom lies over 2 Å below where it would touch the slab from above (by covalent radii). In an exchange the adatom takes a surface atom's place, and that atom becomes the adatom. Its barrier also counts from the lowest site.", "energies_eV": {"barrier for hopping, in the easiest direction": {"RPBE": 0.976, "r²SCAN+rVV10": 1.034}, "barrier for exchange with a surface atom": {"RPBE": 0.696, "r²SCAN+rVV10": 0.918}, "adsorption energy": {"RPBE": -5.339, "r²SCAN+rVV10": -6.045}}, "rates_per_second": {"about": "At 25, 100, 250 and 400 °C, for crossing one copy of that saddle from the site that its barrier counts from, by transition-state theory with no tunnelling or recrossing. Every method takes RPBE's prefactors, which treat the adatom alone, on a held slab, as a quantum harmonic oscillator. The prefactors haven't been checked against measurements, and an error of 0.1 eV in a barrier changes a rate 49-fold at 25 °C and 5.6-fold at 400 °C.", "hopping, in the easiest direction": {"prefactor": "8.0e12, 7.9e12, 7.7e12, 7.7e12 (from vibrations of 7.9, 7.9 and 8.0 THz at the site, and 6.6 and 9.9 THz across the saddle)", "RPBE": "2.5e-4, 5.2e-1, 3.1e3, 3.8e5", "r²SCAN+rVV10": "2.7e-5, 8.5e-2, 8.5e2, 1.4e5"}, "exchange with a surface atom": {"prefactor": "8.0e12, 7.9e12, 7.7e12, 7.7e12 (assumed to be that for hopping in the easiest direction, so these rates may be tenfold off or more)", "RPBE": "1.4e1, 3.1e3, 1.5e6, 4.7e7", "r²SCAN+rVV10": "2.4e-3, 3.1e0, 1.1e4, 1.0e6"}}, "routes_in_RPBE": {"barrier for hopping, in the easiest direction": "Routes of this height span the whole plane. On the corrected potential one of them has 1 move, of 2.5 Å, and advances by (0.0, -2.5) Å.", "barrier for exchange with a surface atom": "On the corrected potential the Ni atom that is pushed out ends 3.4 Å from where the adatom was."}, "sites_and_saddles_in_RPBE": {"lowest site": {"place": "a fourfold hollow", "nearest_neighbours_A": "4 Ni at 2.25", "height_over_the_clean_slab's_outermost_atom_A": 1.35, "most_displaced_atom_of_the_slab": "Ni, by 0.09 Å", "adatom's_Bader_charge_e": 0.4, "adatom's_Hirshfeld_moment_muB_along_the_top_layer's": -0.03, "change_in_the_work_function_eV": 0.03, "atoms_around_the_adatom_A": "Si 0.00 0.00 0.00; Ni 1.30 -1.30 -1.29; Ni -1.30 -1.30 -1.29; Ni -1.30 1.30 -1.29; Ni 1.30 1.30 -1.29; Ni 0.00 0.00 -3.03; Ni 0.00 -2.51 -3.06; Ni -2.51 0.00 -3.06; Ni 2.51 0.00 -3.06; Ni 0.00 2.51 -3.06"}, "saddle of the hop": {"energy_over_the_lowest_site_eV": 0.976, "place": "a bridge", "nearest_neighbours_A": "2 Ni at 2.17", "height_over_the_clean_slab's_outermost_atom_A": 1.74, "most_displaced_atom_of_the_slab": "Ni, by 0.04 Å", "adatom's_Bader_charge_e": 0.5, "adatom's_Hirshfeld_moment_muB_along_the_top_layer's": -0.1, "change_in_the_work_function_eV": 0.01, "adatom's_rough_share_of_the_motion_along_the_path": 0.94, "atoms_around_the_adatom_A": "Si 0.00 0.00 0.00; Ni 1.30 0.00 -1.74; Ni -1.30 0.00 -1.74; Ni -1.25 2.49 -1.72; Ni 1.25 2.49 -1.72; Ni 1.25 -2.49 -1.72; Ni -1.25 -2.49 -1.72; Ni 0.00 -1.26 -3.47; Ni 0.00 1.26 -3.47; Ni 3.77 0.00 -1.75; Ni -3.77 0.00 -1.75"}, "saddle of the exchange": {"energy_over_the_lowest_site_eV": 0.696, "nearest_neighbours_A": "2 Ni at 2.18, 1 Ni at 2.19, 1 Ni at 2.36, 1 Ni at 2.43", "height_over_the_clean_slab's_outermost_atom_A": 0.69, "most_displaced_atom_of_the_slab": "Ni, by 1.31 Å, with its neighbours 1 Si at 2.19, 2 Ni at 2.28, 1 Ni at 2.63, 1 Ni at 2.67 Å", "adatom's_Bader_charge_e": 0.55, "adatom's_Hirshfeld_moment_muB_along_the_top_layer's": -0.06, "change_in_the_work_function_eV": 0.04, "adatom's_rough_share_of_the_motion_along_the_path": 0.38, "atoms_around_the_adatom_A": "Si 0.00 0.00 0.00; Ni -1.00 1.83 -0.63; Ni 1.83 -1.00 -0.63; Ni -1.54 -1.54 0.20; Ni 1.61 1.61 -0.63; Ni 0.38 0.38 -2.37; Ni -2.11 0.42 -2.36; Ni 0.42 -2.11 -2.36; Ni -0.78 -3.49 -0.70; Ni -3.49 -0.78 -0.70; Ni -2.07 -2.07 -2.32; Ni 2.90 0.39 -2.41; Ni 0.39 2.90 -2.41; Ni 1.69 -3.44 -0.71; Ni -3.44 1.69 -0.71"}, "end of the exchange": {"energy_over_the_lowest_site_eV": 0.04, "nearest_neighbours_A": "1 Ni at 2.24, 1 Ni at 2.41, 2 Ni at 2.42, 2 Ni at 2.44, 1 Ni at 2.47, 2 Ni at 2.58", "height_over_the_clean_slab's_outermost_atom_A": -0.05, "most_displaced_atom_of_the_slab": "Ni, by 2.16 Å, with its neighbours 1 Si at 2.24, 2 Ni at 2.35, 1 Ni at 2.47 Å", "place": "in the place of the atom that it pushed out", "adatom's_Bader_charge_e": 0.39, "adatom's_Hirshfeld_moment_muB_along_the_top_layer's": -0.05, "change_in_the_work_function_eV": -0.24, "atoms_around_the_adatom_A": "Si 0.00 0.00 0.00; Ni -1.14 -1.14 1.55; Ni 1.22 1.22 -1.69; Ni -0.03 2.42 0.06; Ni 2.42 -0.03 0.06; Ni 1.21 -1.30 -1.67; Ni -1.30 1.21 -1.67; Ni -1.30 -1.30 -1.66; Ni -2.58 -0.01 0.07; Ni -0.01 -2.58 0.07; Ni -0.04 -0.04 -3.46; Ni 2.48 2.48 0.05; Ni -2.56 2.49 0.04; Ni 2.49 -2.56 0.04; Ni -2.55 -2.55 0.09"}}, "clean_surface": {"work_function_eV": {"RPBE": 4.72, "r²SCAN+rVV10": 5.06}, "top_layer's_d_band_centre_from_the_Fermi_level_eV": {"RPBE": {"Ni": -1.35}}, "largest_Hirshfeld_moment_of_an_atom_muB": {"RPBE": 0.75, "r²SCAN+rVV10": 0.79}}, "free_atom": {"moment_muB": {"RPBE": 2.0, "r²SCAN+rVV10": 2.0}}, "run_times": ["r²SCAN+rVV10 relaxation of a bulk metal in the DFT code (1 atoms): 9 s on 8 vCPUs (AMD EPYC).", "r²SCAN+rVV10 relaxation of a clean slab (80 atoms): 512 s on 16 vCPUs (AMD EPYC).", "RPBE relaxation of a bulk metal in the DFT code (1 atoms): 8 s on 8 vCPUs (AMD EPYC).", "RPBE relaxation of a clean slab, 2 runs (80 atoms): 27 to 224 s each on 16 vCPUs (AMD EPYC).", "search for sites and paths on the learned potential PET-OMat-S v1.0.0 (81 atoms): 90 s on 8 vCPUs (AMD EPYC).", "RPBE single points that steer the search in the DFT code, 5 runs (81 atoms): 12 to 16 s each on one H100.", "search for sites and paths on the learned potential PET-OMat-S v1.0.0, corrected to the DFT points so far, 4 runs (81 atoms): 101 to 160 s each on 8 vCPUs (AMD EPYC).", "RPBE points that settle a minimum, and its search for lower states, in the DFT code, 2 runs (81 atoms): 35 to 67 s each on one H100.", "RPBE points that settle a saddle, and its search for lower states, in the DFT code, 2 runs (81 atoms): 34 to 38 s each on one H100.", "RPBE single point of a clean slab, with the search for lower states, in the DFT code (80 atoms): 217 s on 16 vCPUs (AMD EPYC).", "RPBE states of a free atom in the DFT code (1 atoms): 31 s on 8 vCPUs (AMD EPYC).", "RPBE single points for the adatom's vibrations in the DFT code, 2 runs (81 atoms): 39 to 42 s each on one H100.", "r²SCAN+rVV10 single point of a clean slab, with the search for lower states, in the DFT code (80 atoms): 424 s on 16 vCPUs (AMD EPYC).", "r²SCAN+rVV10 states of a free atom in the DFT code (1 atoms): 153 s on 8 vCPUs (AMD EPYC).", "r²SCAN+rVV10 points that settle a minimum, and its search for lower states, in the DFT code (81 atoms): 49 s on one H100.", "r²SCAN+rVV10 points that settle a saddle, and its search for lower states, in the DFT code, 2 runs (81 atoms): 52 to 61 s each on one H100."]}